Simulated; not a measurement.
{"formula": "C2O5F2", "space_group": "P4_12_12", "property": "band gap", "method": {"name": "HSE06, without phonons or spin–orbit coupling, but for the values that name the coupling", "program": "dft", "known_error": "In our tests on crystals of molecules or rare-gas atoms, HSE06's gap was 2 to 4.6 eV narrower than our G₀W₀'s and 3.8 narrower than one measured band gap, though 0.3 above one edge of absorption."}, "notes": ["HSE06's band edges were sought on its k-mesh, at points where the ground state's bands lie at or near their edges, and where its own levels pointed to a narrower gap. So a place that symmetry doesn't fix is usually taken from those bands, and is only rough.", "Coordinates of k are in the reciprocal axes of the conventional cell."], "structure": {"cell": {"a": 5.997, "c": 11.788}, "sites": [["C", "8b", 0.2004, 0.2644, 0.204], ["O", "4a", 0.6455, 0.6455, 0], ["O", "8b", 0.0797, 0.165, 0.2872], ["O", "8b", 0.1427, 0.3352, 0.1153], ["F", "8b", 0.0952, 0.7711, 0.0056]], "relaxed_in": "r²SCAN+rVV10", "starting_structure": "a calculated one from the Materials Cloud three-dimensional crystals database, as copied in the data set Massive Atomic Diversity"}, "values": {"band_gap_eV": 7.2, "gap_type": "indirect", "valence_top_at": "near k = (0.25, 0.25, 0)", "conduction_bottom_at": "M", "least_direct_gap_eV": 7.24, "least_direct_gap_at": "near k = (0.38, 0.38, 0)", "band_gap_with_spin_orbit_eV": 7.2}, "ground_state": {"method": "r²SCAN+rVV10", "program": "dft", "energy_above_hull_meV_per_atom": 286, "band_gap_eV": 5.35, "magnetic_order": "none"}, "notes_on_the_results": {"notes": ["Spin–orbit coupling doesn't change the gap in r²SCAN on this structure, and so is taken not to change HSE06's."]}, "run_times": {"this_property": ["HSE06 single point with band energies (36 atoms, 18 k-points, bands at 7 k-points): 50 s on 16 vCPUs (AMD EPYC).", "r²SCAN single point, 2 runs (36 atoms): 18 s (32 k-points) and 23 s (100 k-points) on 4 vCPUs (Intel Xeon 6975P-C).", "r²SCAN single point with band energies (36 atoms, 32 k-points, bands at 26 k-points): 14 s on 16 vCPUs (AMD EPYC).", "r²SCAN single point with band energies (36 atoms, 32 k-points, bands at 19 k-points): 22 s on 4 vCPUs (Intel Xeon 6975P-C).", "r²SCAN+SOC single point with band energies (36 atoms, 32 k-points, with a search for the band edges over many further k-points): 2.1 min on 16 vCPUs (Intel Xeon).", "Together these used 55 vCPU-minutes.", "Of these, the runs added for a study of the band edges with spin–orbit coupling (methods run: r²SCAN, r²SCAN+SOC) used 41 vCPU-minutes.", "A calculation may also rest on runs that weren't added for it."]}}